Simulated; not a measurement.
{"formula": "BaAuZnGa2", "space_group": "I-4m2", "property": "Bader charges", "method": {"name": "r²SCAN, with Bader's analysis of the density", "program": "our DFT code", "known_error": "In our tests on over 100 crystals, our DFT code's and VASP's mean charges of an element differed by 0.01 e in the median, and by about 0.3 e at most, in perchlorates, where our DFT code's match a calculation with all the electrons."}, "notes": ["A Bader charge is not an oxidation state: in a salt it's usually smaller, and in an alloy it also counts how the atoms share the space.", "Our own script averages the atoms' charges, and gives any maximum of the density on a bond between two like atoms of a non-metal or metalloid to those atoms.", "Electrons between the atoms, as in an electride, count as an atom's unless the density has a maximum there.", "The values leave out spin–orbit coupling."], "values": {"mean_charges_e": {"Ba": 1.27, "Au": -0.95, "Zn": -0.08, "Ga": -0.12}, "mean_basin_volumes_Å3": {"Ba": 25.9, "Au": 26.5, "Zn": 18.8, "Ga": 20.6}}, "structure": {"cell": {"a": 4.626, "c": 10.508}, "sites": [["Ba", "2a", 0, 0, 0], ["Au", "2c", 0, 0.5, 0.25], ["Zn", "2d", 0, 0.5, 0.75], ["Ga", "4e", 0, 0, 0.3722]], "relaxed_in": "r²SCAN", "starting_structure": "a calculated one from the Alexandria database"}, "ground_state": {"method": "r²SCAN", "program": "our DFT code", "energy_above_hull_meV_per_atom": 63, "magnetic_order": "none"}, "run_times": {"this_property": ["Our DFT code, r²SCAN single point with Bader charges (5 atoms, 864 k-points): 24 s on 4 vCPUs (AMD EPYC)."]}}